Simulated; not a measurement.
{"formula": "HgCdO2", "space_group": "C2/m", "property": "thermal expansion", "method": {"name": "the quasi-harmonic approximation to first order (Grüneisen's relation), by finite displacements in r²SCAN", "program": "The DFT code for the forces and stresses, with our own scripts for the phonons and their sums", "known_error": "In our test of r²SCAN on 31 insulators without moments, mostly simple and all bonded in three dimensions, which left out unsettled results, the mean coefficient near 300 K was typically 9% from the measured one, and nine in ten were within 20%."}, "notes": ["Wavevectors q are in the reciprocal axes of the conventional cell.", "The values leave out spin–orbit coupling.", "The remaining notes are on the crystal's structure and ground state.", "The gap of an oxide of Zn, Cd, In or tetravalent Sn in r²SCAN is often half the real one."], "caution": "Some of these results are doubtful; see the notes after them.", "values": {"mean_linear_expansion_at_300_K_1e-6_per_K": null}, "structure": {"cell": {"a": 6.036, "b": 3.473, "c": 6.241, "beta": 99.71}, "sites": [["Hg", "2a", 0, 0, 0], ["Cd", "2d", 0, 0.5, 0.5], ["O", "4i", 0.1336, 0, 0.3123]], "relaxed_in": "r²SCAN", "starting_structure": "a calculated one from the Materials Project"}, "ground_state": {"method": "r²SCAN", "program": "dft", "energy_above_hull_meV_per_atom": 0, "magnetic_order": "none"}, "notes_on_the_results": {"notes": ["The expansion isn't settled, since at the wavevectors that were sampled some modes change so steeply with strain that by 300 K the terms which this first-order theory leaves out are large. The mode most at fault lies at 43 cm⁻¹, with 67% of its kinetic energy on Hg, and has a Grüneisen parameter of 1.8. Taken at face value it gives a mean linear coefficient of −0.5 × 10⁻⁶/K. The numbers that follow may be far off, and aren't counted as results. The phonons are frozen waves at 8 special wavevectors, in supercells of up to 16 atoms, with the crystal pulled and pushed by up to 0.8%. The wavevectors were chosen by the learned potential PET-MAD, which gives 4.3 × 10⁻⁶/K for the mean coefficient at 300 K, on a structure that the potential relaxed and DFT didn't.", "At 300 K the mean linear coefficient is −0.5 × 10⁻⁶/K: 3.2 along a, 9.1 along b and −35.7 along c. That is for the cell about which the crystal was pulled, since its energy at 0 K has no minimum near enough to be trusted. There the modes' mean Grüneisen parameter is −0.02, and the bulk modulus 23.1 GPa by Reuss's bound.", "The calculated modes' frequencies follow, in cm⁻¹ in the cell about which the crystal was pulled, with each one's Grüneisen parameter under an even pressure in brackets. At q = (1/4, 1/4, 0), which stands for 12.5% of the zone: 36 (−0.01), 41 (1.29), 66 (0.35), 84 (−0.37), 135 (−0.08), 150 (0.48), 251 (0.26), 283 (0.31), 297 (−0.58), 370 (−0.24), 599 (0.38), 631 (0.07). At q = (1/4, 1/4, 1/4), which stands for 12.5% of the zone: 50 (−0.38), 56 (−0.52), 65 (−0.59), 87 (0.38), 133 (0.28), 144 (0.25), 266 (−0.40), 279 (−0.58), 296 (0.79), 348 (−0.37), 600 (0.22), 665 (0.11). At q = (1/4, 1/4, −1/2), which stands for 12.5% of the zone: 47 (−0.96), 60 (0.21), 75 (−0.46), 85 (0.11), 124 (−0.14), 147 (0.04), 235 (0.36), 306 (−0.33), 316 (−0.20), 331 (0.06), 597 (0.18), 671 (0.01). At q = (1/4, 1/4, −1/4), which stands for 12.5% of the zone: 39 (−0.75), 43 (1.80), 69 (−0.21), 93 (−0.77), 123 (−0.33), 153 (0.38), 225 (0.81), 298 (−0.43), 314 (−0.13), 361 (0.01), 597 (0.22), 640 (0.02). At q = (3/4, 1/4, 0), which stands for 12.5% of the zone: 52 (−0.97), 65 (0.52), 82 (0.22), 108 (0.68), 125 (0.42), 162 (0.14), 265 (−0.39), 317 (−0.24), 331 (−0.27), 360 (−0.76), 592 (0.11), 633 (0.36). At q = (3/4, 1/4, −1/4), which stands for 12.5% of the zone: 52 (−1.66), 65 (1.15), 72 (0.34), 107 (0.36), 131 (0.55), 159 (−0.16), 270 (−1.01), 307 (−0.46), 324 (0.17), 372 (−0.64), 601 (0.22), 614 (0.29). At q = (3/4, 1/4, −1/2), which stands for 12.5% of the zone: 56 (0.39), 67 (0.84), 78 (−0.16), 106 (0.13), 124 (−0.02), 161 (−0.07), 268 (−0.92), 305 (−0.42), 325 (−0.38), 373 (−0.30), 595 (0.22), 625 (0.17). At q = (3/4, 1/4, 1/4), which stands for 12.5% of the zone: 60 (−0.29), 64 (0.29), 84 (0.85), 107 (0.21), 118 (−0.04), 166 (0.13), 274 (0.39), 292 (−1.32), 347 (−0.51), 358 (−0.25), 589 (0.12), 640 (0.25).", "In DFT the crystal has no imaginary mode at the wavevectors that were calculated for these numbers, near the volume that zero-point motion gives it. It is stable throughout the zone in the learned potential PET-MAD, on a structure that the potential relaxed and DFT didn't. But in the learned potentials PET-OMAD and PET-OMat, which relax the structure in place of DFT, the crystal has imaginary modes of 21i and 36i cm⁻¹ at rest or under a slight strain. None of the distortions that DFT tried, which a separate search in learned potentials chose and which were frozen in with nothing relaxed, lowers its energy by as much as 0.3 meV per atom. If it has a very soft mode after all, so few wavevectors miss what that adds. Left out are defects, melting and other changes of phase, and any anharmonicity beyond the modes' shift with strain.", "In its harmonic spectrum, by frozen waves, a mode at Γ or on the zone's boundary is too soft, beside the calculation's noise, to be sure of its frequency or that it's real."]}, "run_times": {"this_property": ["The learned potential PET-OMAD, relaxation, and quasi-harmonic phonons in supercells (4-atom unit cell): 2.0 min on 4 vCPUs (AMD EPYC).", "The learned potential PET-MAD, relaxation, and quasi-harmonic phonons in supercells (4-atom unit cell): 2.3 min on 4 vCPUs (AMD EPYC).", "The learned potential PET-OMat, relaxation, and quasi-harmonic phonons in supercells (4-atom unit cell): 80 s on 4 vCPUs (AMD EPYC).", "The learned potential PET-MAD, search for soft phonons and shears in small supercells, with nothing relaxed (4-atom unit cell, 33 irreducible q-points): 49 s on 4 vCPUs (Intel Xeon).", "The learned potential PET-OMat, search for soft phonons and shears in small supercells, with nothing relaxed (4-atom unit cell, 33 irreducible q-points): 42 s on 4 vCPUs (Intel Xeon).", "r²SCAN single point, 387 runs (16 atoms): from 12 s (192 k-points) to 37 s (210 k-points) on 16 vCPUs (AMD EPYC), summing to 2.8 h.", "r²SCAN single point, 42 runs: from 9 s (4 atoms, 864 k-points) to 27 s (12 atoms, 216 k-points) on 4 vCPUs (AMD EPYC), summing to 8.6 min.", "r²SCAN single point (4 atoms, 864 k-points): 28 s on 4 vCPUs (Intel Xeon).", "Together these used 45 vCPU-hours."]}}